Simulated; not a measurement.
{"formula": "K3VCl7", "space_group": "Cm", "property": "electric field gradients and quadrupole couplings", "method": {"name": "r²SCAN+U+rVV10 (U = 1 eV on V)", "program": "dft", "known_error": "In our tests on 74 crystals, none a known magnet or with a U, 83 quadrupole couplings lay typically 10% from the measured ones, but small ones can be far off, and in four salts with nearly degenerate d orbitals Fe's Mössbauer splittings were mostly 1.6 to 3 times too large."}, "notes": ["The gradients are for atoms at rest. Vzz is the tensor's principal value of largest size. A coupling is the size of eQVzz/h, for the isotope's tabulated quadrupole moment Q (Stone, IAEA, INDC(NDS)-0833, 2021). A site's number counts its element's sites in the structure's order.", "The gradients are those of the magnetic state, whose order, uneven filling of the orbitals or slight distortion can give a site a gradient or an asymmetry that the structure's symmetry forbids. Where it makes a site's atoms differ, the largest is given. An NQR line leaves out the hyperfine field of that order, which would split it.", "The remaining notes are on the crystal's structure and ground state.", "In our tests on five chlorides and bromides, the gap in r²SCAN with a U was up to 1.5 eV too narrow.", "r²SCAN+U+rVV10 can choose the wrong magnetic order, or give one to a crystal that really has none.", "A U can give moments to a compound with one d electron that really has none, as it does the metal SrVO₃, and VO₂, whose ions really pair."], "caution": "Some of these results are doubtful; see the notes after them.", "values": {"sites": {"K1": {"Vzz_1e21_V_per_m2": -1.51, "asymmetry": 0.06, "isotope": "39K", "quadrupole_coupling_size_MHz": 2.19, "highest_NQR_line_MHz": 1.1}, "K2": {"Vzz_1e21_V_per_m2": 2.02, "asymmetry": 0.75, "isotope": "39K", "quadrupole_coupling_size_MHz": 2.94, "highest_NQR_line_MHz": 1.6}, "V": {"Vzz_1e21_V_per_m2": 7.87, "asymmetry": 0.9, "isotope": "51V", "quadrupole_coupling_size_MHz": 9.89, "highest_NQR_line_MHz": 1.93}, "Cl1": {"Vzz_1e21_V_per_m2": 11.4, "asymmetry": 0.05, "Vzz_axis": "towards a neighbouring V", "isotope": "35Cl", "quadrupole_coupling_size_MHz": 22.4, "highest_NQR_line_MHz": 11.2}, "Cl2": {"Vzz_1e21_V_per_m2": 12.4, "asymmetry": 0.2, "Vzz_axis": "towards a neighbouring V", "isotope": "35Cl", "quadrupole_coupling_size_MHz": 24.5, "highest_NQR_line_MHz": 12.3}, "Cl3": {"Vzz_1e21_V_per_m2": -1.45, "asymmetry": 0.28, "Vzz_axis": "towards a neighbouring K", "isotope": "35Cl", "quadrupole_coupling_size_MHz": 2.86, "highest_NQR_line_MHz": 1.45}, "Cl4": {"Vzz_1e21_V_per_m2": 10.7, "asymmetry": 0.18, "Vzz_axis": "towards a neighbouring V", "isotope": "35Cl", "quadrupole_coupling_size_MHz": 21.2, "highest_NQR_line_MHz": 10.7}, "Cl5": {"Vzz_1e21_V_per_m2": 11.2, "asymmetry": 0.01, "Vzz_axis": "towards a neighbouring V", "isotope": "35Cl", "quadrupole_coupling_size_MHz": 22.2, "highest_NQR_line_MHz": 11.1}}}, "structure": {"cell": {"a": 8.63, "b": 9.288, "c": 8.051, "beta": 107.75}, "sites": [["K", "2a", 0, 0, 0], ["K", "4b", 0.069, 0.2719, 0.551], ["V", "2a", 0.4853, 0, 0.0631], ["Cl", "2a", 0.3542, 0, 0.2871], ["Cl", "2a", 0.6128, 0, 0.8475], ["Cl", "2a", 0.8838, 0, 0.6013], ["Cl", "4b", 0.1545, 0.322, 0.2082], ["Cl", "4b", 0.3067, 0.1733, 0.9062]], "relaxed_in": "r²SCAN+U+rVV10 (U = 1 eV on V)", "starting_structure": "a calculated one from the Alexandria database"}, "ground_state": {"method": "r²SCAN+U+rVV10", "program": "dft", "energy_above_hull_meV_per_atom": 77, "magnetic_order": "ferromagnetic", "kind_of_order_is_decided_in_this_method": false}, "notes_on_the_results": {"notes": ["By Löwdin's projections, Cl1's p orbital along the axis of Vzz holds 1.74 electrons, and the two across it 1.92 each on average; Cl2's p orbital along the axis of Vzz holds 1.70 electrons, and the two across it 1.91 each on average; Cl5's p orbital along the axis of Vzz holds 1.71 electrons, and the two across it 1.90 each on average. These counts move charge from anions to cations, so they compare only between sites with like neighbours, and to about 0.03 electron. In our tests such counts followed large changes of a gradient, but not always those of about 10%.", "Where the asymmetry is near 1, Vzz's sign and axis say little.", "The remaining notes are on the crystal's structure and ground state.", "The crystal's relaxation moved far from the starting structure.", "The magnetic order is undecided, since the lowest states are too close to rank with confidence.", "The electrons with a U may settle in several states, and this is the lowest that a search found in this cell."]}, "run_times": {"this_property": ["r²SCAN+U+rVV10 single point with electric field gradients (11 atoms, 128 k-points, spin-polarised): 55 s on 16 vCPUs (Intel Xeon).", "r²SCAN+U+rVV10 single point (11 atoms, 128 k-points, spin-polarised): 77 s on 16 vCPUs (Intel Xeon).", "Together these used 35 vCPU-minutes."]}}